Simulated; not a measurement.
{"property": "adsorption energy", "adsorbate": "BCl2", "adsorbate_name": "boron dichloride", "adsorbate_formula": "BCl2", "surface": "bare Cu(111)", "series": ["Adsorption of BCl2 on the metals, nitrides and oxides that meet in selective deposition, changing the surface"], "definition": "The energy of the slab with one adsorbate, less those of the relaxed clean slab and the free adsorbate, so that a negative one means binding. It has no zero-point, thermal or spin–orbit term.", "method": "Plane-wave PAW DFT, with a dipole correction and Gaussian smearing of 0.2 eV, extrapolated to none. r²SCAN+rVV10 relaxed the slabs at a cutoff of 570 eV with a shifted 2×2 mesh, and their energies are single points with a shifted 4×4 mesh. rev-vdW-DF2 and vdW-DF2 each relaxed the lowest structure and its references again, with no search of its own (so a looser form may be lower in it) and with the slab scaled to its own lattice, at 510 eV (570 for vdW-DF2). The free adsorbate is in a box, at Γ with 0.01 eV of smearing. The DFT code's cutoffs are the middle of a smooth edge, and its single points have its search for lower electronic states. The slab's runs have no spin, and that with the adsorbate was tested for a magnetic state.", "slab": "The slab was cut from the bulk crystal, with 4 atomic layers. The lowest 2 are held at the bulk's places. Its cell has 64 Cu, and one adsorbate on one side, which is 1.14 per nm².", "search": "The learned potential PET-MAD with D3 and another learned potential proposed poses from 208 starts and 24 further moves. DFT took a few steps in 10 trials, and went on to relax 4. The search was for the whole molecule, and didn't look for its reactions, whose products may lie much lower. Starts were put in contact, so a barrier may lie between the gas and a structure here.", "known_errors": "Against 21 measured energies of atoms, CH₃, CO and NO on late transition metals, most at a higher coverage than ours, r²SCAN+rVV10 failed our check. It missed them by 0.55 eV on average (23% of their mean), always binding too strongly, and changes between like cases by 0.14 eV (38%). The other methods' errors in the energies were 20% in rev-vdW-DF2, 8% in vdW-DF2 and 8% in RPBE. For CO and NO alone r²SCAN+rVV10's error was 51%, and it put CO on another site on 4 of 5 metals where it is measured on top. None of those adsorbates had B or Cl. Against the RPA on its own structures, on Cu, Ru, Mo and TiN, r²SCAN+rVV10 bound molecules more strongly by 0.42 eV on average (44%, in 38 cases), and atoms and radicals by 0.45 eV (12%, in 17). rev-vdW-DF2 did so by 21% and 13%. In 70 random cases, two searches that were at least as thorough as this one differed by over 0.05 eV in five (by up to 1.2 eV, or about 50%), and in a sixth only one of them found a minimum with the molecule whole. So a lower structure is missed in a few per cent or more. In 25 cases, 1.3 to 2 times the area moved the energy by 0.02 eV on average (1%), and 0.19 at most. On ten metallic faces two more held layers moved CO's and O's energies by 0.06 eV on average (2%), and by 0.13 at most.", "adsorption_energy_eV": {"r²SCAN+rVV10": -2.56, "rev-vdW-DF2": -2.43, "vdW-DF2": -1.8}, "agreement": "The 3 functionals agree on the sign. They span 0.76 eV, or 30% of r²SCAN+rVV10's value.", "in_r²SCAN+rVV10": {"geometry": {"about": "A bond here is a distance within 0.4 Å of the sum of two covalent radii, or 0.3 Å with H.", "binding": "Its B is bonded to 2 Cu of the surface; 1 of its Cl is bonded to 1 Cu of the surface.", "bonds_to_the_surface": {"adsorbate B (which had bonds to 2 Cl) to surface Cu": {"ang": [2.09, 2.1], "bond_index_ICOBI": [0.4, 0.4]}, "adsorbate Cl (which had bonds to 1 B) to surface Cu": {"ang": [2.72], "bond_index_ICOBI": [0.06]}}, "height_of_its_lowest_B_over_the_outermost_Cu_ang": 1.7, "its_most_changed_bonds_free_and_adsorbed_ang": {"B–Cl": [[1.722, 1.809], [1.722, 1.805]]}, "angles_free_and_adsorbed_deg": {"at its bonded B": [[125.4], [112.5]]}, "largest_move_in_the_slab_but_for_H_ang": {"Cu": 0.06}, "shortest_distance_to_its_periodic_images_ang": 7.58}, "parts_of_the_energy_eV": {"straining_the_slab": 0.03, "straining_the_adsorbate": 0.24, "joining_the_two_in_those_shapes": -2.83}, "rVV10's_term_within_the_whole_eV": -0.33, "bader_charges_e": {"net_on_the_adsorbate's_atoms": -0.28, "at_its_closest_bonds_before_and_after": {"adsorbate B (which had bonds to 2 Cl)": [1.45, 1.11], "adsorbate Cl (which had bonds to 1 B)": [-0.72, -0.69], "surface Cu": [-0.03, -0.02]}}, "dipole_of_the_free_adsorbate_debye": 0.27, "work_function_clean_and_covered_eV": [4.93, 4.96], "d_band_centre_of_the_clean_site_from_the_fermi_level_eV": {"Cu": -2.6}, "moments_muB": {"free_adsorbate": 1.0, "clean_slab": 0.0, "slab_with_the_adsorbate": 0.0, "of_which_on_the_adsorbate_by_hirshfeld": 0.0}, "vibrations": {"about": "Harmonic and unscaled. The slab is fixed but for atoms bonded to the adsorbate (unless 6.5 or more times as heavy as their partner), so some modes are partly the slab's. The zero-point change is with all of it fixed. The adsorbed list has only modes with over 12% of their kinetic energy on the adsorbate. Modes against the surface are rough, and those under 100 cm⁻¹ aren't listed.", "free_per_cm": [988, 695, 283], "adsorbed_per_cm": [705, 679, 318, 226, 223, 176, 174, 102], "change_of_zero_point_energy_on_adsorption_eV": 0.02}, "other_relaxed_structures": [{"binding": "Its B is bonded to 3 Cu of the surface; 1 of its Cl is bonded to 1 Cu of the surface.", "closest_bonds": ["adsorbate B (which had bonds to 2 Cl) to surface Cu, 2.11 Å", "adsorbate B (which had bonds to 2 Cl) to surface Cu, 2.11 Å"], "energy_from_the_same_zero_eV": -2.56}], "structure": {"about": "In Å, from the slab's nearest atom, with z along the outward normal.", "cell_ang": [[10.07, 0.0, 0.0], [-5.035, 8.721, 0.0], [0.0, 0.0, 27.0]], "adsorbate": ["B -0.62 1.07 1.68", "Cl 0.65 1.84 2.70", "Cl -1.92 0.29 2.67"], "nearest_atoms_of_the_slab": ["Cu 0.00 0.00 0.00", "Cu -1.24 2.16 0.01", "Cu -2.52 -0.02 0.04", "Cu 1.29 2.18 0.03", "Cu -1.24 -2.21 -0.02", "Cu -3.78 2.19 -0.03", "Cu 2.54 -0.02 -0.03", "Cu 0.01 4.37 -0.03", "Cu -1.25 0.71 -2.07", "Cu -3.77 -2.19 -0.02"]}}, "as_the_other_functionals_relaxed_it": {"rev-vdW-DF2": {"lattice_longer_by_percent": 1.3, "binding": "Its B is bonded to 2 Cu of the surface.", "bond_from_its_B_to_Cu_ang": 2.11}, "vdW-DF2": {"lattice_longer_by_percent": 5.4, "binding": "Its B is bonded to 2 Cu of the surface.", "bond_from_its_B_to_Cu_ang": 2.19}}, "orbital_levels_from_the_vacuum_eV": {"about": "An empty level within 1.2 eV of the vacuum is left out.", "r²SCAN+rVV10": {"free_adsorbate": {"highest_filled": -5.55, "lowest_empty": -2.78}}}, "runs_below": "They are those on the slab with its adsorbate, and any that ran out of memory. The references' had like inputs, and are left out with their warnings. The first steps were stopped after six on purpose, which the DFT code can call a failure.", "run_times": ["relaxations with a learned potential, and not DFT (67 atoms): 15 s on one shared H100.", "search for poses with the learned potential PET-MAD-S 1.6.0 and D3 (67 atoms): 431 s on 16 vCPUs (AMD EPYC).", "r²SCAN+rVV10 first steps from several poses in the DFT code, 3 runs (67 atoms): 611 to 749 s each on 8 vCPUs (AMD EPYC).", "r²SCAN+rVV10 relaxation, 4 runs (67 atoms): 78 to 257 s each on 8 vCPUs (AMD EPYC, Intel Xeon).", "r²SCAN+rVV10 forces at displaced structures, for vibrations, in the DFT code, 2 runs (67 atoms): 1,515 to 2,956 s each on 8 vCPUs (AMD EPYC).", "r²SCAN+rVV10 single point, 2 runs (67 atoms): 547 to 594 s each on 32 vCPUs (AMD EPYC).", "r²SCAN+rVV10 single point, 2 runs (67 atoms): 370 to 374 s each on 16 vCPUs (AMD EPYC).", "rev-vdW-DF2 relaxation (67 atoms): 233 s on 8 vCPUs (AMD EPYC).", "rev-vdW-DF2 single point (67 atoms): 72 s on 16 vCPUs (AMD EPYC).", "vdW-DF2 relaxation (67 atoms): 270 s on 8 vCPUs (Intel Xeon).", "vdW-DF2 single point (67 atoms): 66 s on 16 vCPUs (AMD EPYC)."]}